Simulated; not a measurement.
{"formula": "AgGaTeSe", "space_group": "Cc", "property": "point defect", "of": {"defect": "Te vacancy"}, "method": {"name": "r²SCAN+rVV10 supercell at one k-point, searched from several starting structures in PBEsol, corrected for its size, and set against HSE06's band edges", "program": "VASP 6.6.1, with our DFT code for the band edges and the permittivity, and pydefect 0.10.1 for the correction", "known_error": "Seven anion vacancies' levels were 0.6 eV from measured ones on average; formation energies were 0.5 eV off for Schottky and Frenkel pairs, nearly all in halides, and a like calculation of neutral oxygen vacancies was 0.8 eV off."}, "notes": ["Charges from +2 to −4 were calculated, in a supercell of 48 atoms whose images lie 11.2 Å apart. There, at one mean-value k-point, away from Γ, VASP relaxed 20 defect structures with PBEsol, and then, with r²SCAN+rVV10, the best at each charge that the defect held. A relaxation stops, often at its first step in the second functional, once it is predicted to gain under 4 meV more in the first or 8 meV in the second, and that gain is counted. One that runs out of steps may have up to 50 meV left. The size correction (after Kumagai and Oba) uses a static permittivity of 11.2 to 11.7 by axis.", "The remaining notes are on the crystal's structure and ground state.", "r²SCAN+rVV10 puts Cu's and Ag's filled d levels too high, so such a compound's gap is typically 0.6 to 1.1 eV too narrow, and can close."], "caution": "Some of these results are doubtful; see the notes after them.", "values": {"host_band_gap_eV": 1.29, "stable_charges": [2, 0, -1, -2], "transition_levels": [{"charges": "+2/0", "above_valence_band_eV": 0.17, "below_conduction_band_eV": 1.13}, {"charges": "0/-1", "above_valence_band_eV": 0.84, "below_conduction_band_eV": 0.45}, {"charges": "-1/-2", "above_valence_band_eV": 1.02, "below_conduction_band_eV": 0.27}], "formation_energy_with_fermi_level_at_valence_band_top_eV": {"+2": 1.61, "+1": 2.39, "0": 1.95, "-1": 2.79, "-2": 3.81, "-3": 5.82}, "formation_energy_with_fermi_level_in_mid_gap_eV": 1.95, "growth_for_these_energies": {"favours_the_defect": "most", "chemical_potentials_from_elements_at_0_K_eV": {"Te": -0.24}, "in_equilibrium_with": ["the phases into which the crystal would decompose, in its place", "elemental Ag", "solid Ag₂Te from the Materials Project"]}, "opposite_growth": {"chemical_potentials_from_elements_at_0_K_eV": {"Te": 0.0}, "in_equilibrium_with": ["the phases into which the crystal would decompose, in its place", "elemental Te"], "adds_to_formation_energy_eV": 0.24}, "unpaired_electrons": {"+2": 0, "0": 0, "-1": 1, "-2": 0}, "capture_of_a_carrier": {"charge_before": -1, "captures": "hole", "zero_phonon_line_eV": 0.84, "relaxation_energy_eV": 0.2, "mean_phonon_energy_meV": 16, "huang_rhys_factor": 12.1, "classical_barrier_to_nonradiative_capture_eV": 0.53, "emission_peak_if_radiative_eV": 0.65, "emission_width_at_300_K_eV": 0.24}}, "structure": {"cell": {"a": 8.706, "b": 8.704, "c": 7.113, "beta": 126.12}, "sites": [["Ag", "4a", 0, 0.135, 0], ["Ga", "4a", 0.0229, 0.3848, 0.4991], ["Te", "4a", 0.152, 0.1351, 0.7505], ["Se", "4a", 0.1268, 0.3899, 0.2485]], "relaxed_in": "r²SCAN+rVV10", "starting_structure": "a calculated one from the Open Quantum Materials Database"}, "ground_state": {"method": "r²SCAN+rVV10", "program": "our DFT code", "energy_above_hull_meV_per_atom": 12, "magnetic_order": "none"}, "notes_on_the_results": {"notes": ["Aligned by the mean electrostatic potential, HSE06's valence-band top lies 0.30 eV below r²SCAN+rVV10's, and its conduction-band bottom 0.24 eV above r²SCAN+rVV10's, whose gap is 0.75 eV with the supercell's settings. These values leave out spin–orbit coupling, which narrows the ground state's gap by 0.09 eV. Unless it is said below, a deep level stays put while those edges move, so its depth changes by that edge's shift.", "The level (+2/0) takes more than one electron at once (negative U), and there the charge +1 lies 0.61 eV higher.", "At a charge of +2, its 2 nearest Ga (at first 2.61 Å away) move about 0.75 Å outwards, and its 2 nearest Ag (at first 2.77 Å away) move about 0.55 Å outwards. At a charge of 0, one Ag atom nearby moves 2.2 Å, into the empty site, and then has 2 Ga at 2.61 to 2.63 Å and 1 Ag at 3.05 Å. At a charge of −1, with one unpaired electron and 64% of the atoms' spin on two Ga, one Ag, one Te and one Se, one Ag atom nearby moves 2.1 Å, into the empty site, and then has 2 Ga at 2.56 to 2.62 Å, 1 Ag at 3.00 Å and 1 Te at 3.10 Å. At a charge of −2, one Ag atom nearby moves 2.0 Å towards the site, and then has 2 Ga at 2.54 to 2.60 Å, 1 Ag at 2.76 Å and 1 Te at 2.92 Å, while one other Ag atom moves 1.6 Å towards the site.", "These energies put the crystal 12 meV per atom above its competing phases of other formulas, which is within the functional's error, so it is taken as level with them, which narrows the chemical potentials' range or fixes them.", "At a charge of −1 the defect can capture a hole from the valence-band top, which frees 0.84 eV. The atoms then move, by 5.1 amu^½ Å in mass-weighted distance, and give 0.20 eV to phonons, so the emission peaks at 0.65 eV. Of that relaxation, 0.04 eV is the correction for the cell's size, mostly for the ions' polarisation beyond it. The motion and its forces are only those within the cell. By the forces that set off that motion, the phonons' mean energy is 16 meV, and so the Huang–Rhys factor is 12. That makes the band 0.13 eV wide at half its height in the cold, and 0.24 eV at 300 K. The two states' parabolas cross 0.53 eV up, which is the classical barrier to capture without light. Any error in HSE06's gap passes into these energies. Stiff modes rule the phonons' mean energy, so the Huang–Rhys factor is a lower bound. In our tests in GaN, this method's emission peaks were 0.15 to 0.9 eV too low.", "That near the valence-band top, and at so high a charge, (+2/0) may not lie in the gap at all, given the error of the correction for the cell's size. That near the conduction-band bottom, and at so high a charge, (−1/−2) may not lie in the gap at all, given the error of the correction for the cell's size.", "With the Fermi level at the valence-band top, the formation energy is 7.51 eV at a charge of −4. By these runs that charge is never stable, and in a larger cell the defect may not keep it.", "The size correction reaches 1.7 eV, so the energy at a charge of −3 is less sure. The level (+2/0) lies inside r²SCAN's own valence band, and would leave the gap if it moved with that edge to HSE06's. The charge −1 is stable by only 0.09 eV, which is within this method's error, so it may not be stable at all. At a charge of 0 and −1 it has in effect become Ag on Te's site beside a vacancy of Ag. No barrier to that change was calculated, so a plain vacancy may persist, with other levels. Only the nearest neighbours are listed, so longer bonds may be left out."]}, "run_times": {"this_property": ["Our DFT code, r²SCAN single point, 2 runs (8 atoms): 15 s (48 k-points) and 31 s (180 k-points) on 4 vCPUs (AMD EPYC).", "Our DFT code, r²SCAN single point with band energies (8 atoms, 5×5×5 k-mesh, bands at 171 k-points): 18 s on 16 vCPUs (AMD EPYC).", "Our DFT code, r²SCAN single point with band energies, 2 runs (8 atoms): 15 s (80 k-points, bands at 4 k-points) and 20 s (5×5×5 k-mesh, bands at 5 k-points) on 4 vCPUs (AMD EPYC).", "Our DFT code, HSE06 single point with band energies (8 atoms, 75 k-points, bands at 1 k-point): 1.8 min on 16 vCPUs (AMD EPYC).", "Our DFT code, HSE06 single point (8 atoms, 75 k-points): 94 s on 16 vCPUs (AMD EPYC).", "Our DFT code, r²SCAN DFPT Γ-point phonons, permittivity and Born charges with their ground state (8 atoms, 5×5×5 k-mesh, 294-point k-mesh for the density and further k-points of its own for the field's response): 3.2 min on 16 vCPUs (AMD EPYC).", "pydefect, finite-size charge corrections, 29 runs: 2 to 3 s each on 4 vCPUs (AMD EPYC), summing to 59 s.", "Its runs, timed or not, include those on the perfect crystal, and any on an element, but not those behind its hull of competing phases."]}}